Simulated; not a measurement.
{"formula": "BaCu2SnS4", "space_group": "P3_121", "property": "point defect", "of": {"defect": "interstitial H"}, "method": {"name": "HSE06 supercell at one k-point, with the atoms held where r²SCAN left them after a search in PBEsol, and corrected for its size", "program": "VASP 6.6.1, with our DFT code for the band gap and the permittivities, and pydefect 0.10.1 for the correction", "known_error": "Hydrogen's levels were 0.09 eV from measured ones on average in eight semiconductors."}, "notes": ["Charges from +1 to −1 were calculated, in a supercell of 72 atoms whose images lie 11.1 Å apart. There, at one mean-value k-point, away from Γ, VASP relaxed 13 defect structures with PBEsol, and then, with r²SCAN, the best at each charge that the defect held. A relaxation stops, often at its first step in the second functional, once it is predicted to gain under 4 meV more in the first or 8 meV in the second, and that gain is counted. One that runs out of steps may have up to 50 meV left. The size correction (after Kumagai and Oba) uses a static permittivity of 11.2 to 11.8 by axis.", "Only its likeliest places were calculated, so a lower one may have been missed. Only the nearest neighbours are listed, so longer bonds may be left out.", "The remaining notes are on the crystal's structure and ground state.", "r²SCAN puts Cu's and Ag's filled d levels too high, so such a compound's gap is typically 0.6 to 1.1 eV too narrow, and can close."], "structure": {"cell": {"a": 6.389, "c": 15.718}, "sites": [["Ba", "3a", 0.4261, 0, "1/3"], ["Cu", "6c", 0.0635, 0.4321, 0.4214], ["Sn", "3b", 0.2945, 0, "5/6"], ["S", "6c", 0.0601, 0.5582, 0.0469], ["S", "6c", 0.1124, 0.7653, 0.502]], "relaxed_in": "r²SCAN", "starting_structure": "a calculated one from the Materials Project"}, "values": {"host_band_gap_eV": 1.6, "stable_charges": [1, -1], "transition_levels": [{"charges": "+1/-1", "above_valence_band_eV": 1.01, "below_conduction_band_eV": 0.59}]}, "ground_state": {"method": "r²SCAN", "program": "our DFT code", "energy_above_hull_meV_per_atom": 0, "magnetic_order": "none"}, "notes_on_the_results": {"notes": ["VASP then ran HSE06 on three of the defect's structures and on the perfect cell, with the atoms held. Those are the states that were stable in r²SCAN or might become so, and the hybrid hasn't tested any other charge. The valence-band top is the perfect cell's highest level, moved by r²SCAN's step from its k-point to the true top, and the gap of 1.6 eV is HSE06's by our DFT code. These values leave out spin–orbit coupling, which narrows the ground state's gap by 0.02 eV.", "As the Fermi level rises through the gap, the defect's charge goes from +1 to −1. (+1/−1) lies 1.01 eV above the valence-band top and 0.59 eV below the conduction-band bottom. It takes more than one electron at once (negative U), and there the charge 0 lies 0.50 eV higher.", "Counting from the valence-band top, the study from r²SCAN's energies, in the same gap, has (+1/−1) at 0.98 eV.", "At a charge of +1, it has 1 S at 1.39 Å. At a charge of −1, it has 1 Sn at 1.84 Å."]}, "run_times": {"this_property": ["Our DFT code, HSE06 single point with band energies (24 atoms, 36 k-points, bands at 1 k-point): 5.0 min on 16 vCPUs (AMD EPYC).", "Our DFT code, r²SCAN single point with band energies (24 atoms, 50 k-points, bands at 4 k-points): 34 s on 4 vCPUs (AMD EPYC).", "Our DFT code, r²SCAN DFPT Γ-point phonons, permittivity and Born charges with their ground state (24 atoms, 72 k-points, further k-points of its own for the field's response): 6.9 min on 16 vCPUs (Intel Xeon 6975P-C).", "pydefect, finite-size charge corrections, 20 runs: 2 to 5 s each on 4 vCPUs (AMD EPYC), summing to 54 s.", "Its runs, timed or not, include those on the perfect crystal, and the semilocal search for the defect's structures."]}}